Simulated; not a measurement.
{"formula": "CoPd2Pt", "space_group": "P4/mmm", "property": "Bader charges", "method": {"name": "r²SCAN, with Bader's analysis of the density", "program": "our DFT code", "known_error": "In our tests on over 100 crystals, our DFT code's and VASP's mean charges of an element differed by 0.01 e in the median, and by about 0.3 e at most, in perchlorates, where our DFT code's match a calculation with all the electrons."}, "notes": ["A Bader charge is not an oxidation state: in a salt it's usually smaller, and in an alloy it also counts how the atoms share the space.", "Our own script averages the atoms' charges, and gives any maximum of the density on a bond between two like atoms of a non-metal or metalloid to those atoms.", "Electrons between the atoms, as in an electride, count as an atom's unless the density has a maximum there.", "The values leave out spin–orbit coupling.", "The remaining notes are on the crystal's structure and ground state.", "r²SCAN puts the magnetic metals Cr, Fe and Co too low in energy beside many of their compounds, so one that has been made can seem unstable, most of all where that element is among its competing phases.", "r²SCAN can give a metal moments that are too large, or that the real one lacks, and can choose the wrong order."], "caution": "The crystal's structure or ground state is in some doubt; see the notes after the results.", "values": {"mean_charges_e": {"Co": 0.47, "Pd": -0.14, "Pt": -0.19}, "mean_basin_volumes_Å3": {"Co": 10.7, "Pd": 14.7, "Pt": 16.4}}, "structure": {"cell": {"a": 2.708, "c": 7.695}, "sites": [["Co", "1a", 0, 0, 0], ["Pd", "2h", 0.5, 0.5, 0.2307], ["Pt", "1b", 0, 0, 0.5]], "relaxed_in": "r²SCAN", "starting_structure": "a calculated one from the Alexandria database"}, "ground_state": {"method": "r²SCAN", "program": "our DFT code", "energy_above_hull_meV_per_atom": 58, "magnetic_order": "ferromagnetic"}, "notes_on_the_results": {"notes": ["The remaining notes are on the crystal's structure and ground state.", "Another structure of this formula, one from Alexandria in space group P4mm, lies 53 meV per atom below the crystal."]}, "run_times": {"this_property": ["Our DFT code, r²SCAN single point with Bader charges (4 atoms, 4,624 k-points, spin-polarised): 2.0 min on 4 vCPUs (Intel Xeon)."]}}